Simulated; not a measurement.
{"formula": "CaAcAgTe3", "space_group": "P2_1/m", "property": "point defect", "of": {"defect": "Mn on Ca's site"}, "method": {"name": "HSE06 supercell at one k-point, with the atoms held where r²SCAN+rVV10 left them after a search in PBEsol, and corrected for its size", "program": "VASP 6.6.1, with our DFT code for the band gap and the permittivities, and pydefect 0.10.1 for the correction", "known_error": "Twelve levels of V to Ni in five semiconductors, none an oxide or halide, lay 0.2 eV too near the valence band on average and up to 0.75."}, "notes": ["Charges from +3 to −1 were calculated, in a supercell of 48 atoms whose images lie 11.8 Å apart. There, at one mean-value k-point, away from Γ, VASP relaxed 28 defect structures with PBEsol, and then, with r²SCAN+rVV10, the best at each charge that the defect held. A relaxation stops, often at its first step in the second functional, once it is predicted to gain under 4 meV more in the first or 8 meV in the second, and that gain is counted. One that runs out of steps may have up to 50 meV left. The size correction (after Kumagai and Oba) uses a static permittivity of 12.0 to 15.8 by axis.", "Where Mn has a partly filled d or f shell, its levels are less sure, since its structures and spins come from semilocal functionals, and a hybrid too can misplace such a shell.", "Only the nearest neighbours are listed, so longer bonds may be left out.", "The remaining notes are on the crystal's structure and ground state.", "r²SCAN+rVV10 puts Cu's and Ag's filled d levels too high, so such a compound's gap is typically 0.6 to 1.1 eV too narrow, and can close.", "With spin–orbit coupling a gap in r²SCAN+rVV10 is usually too narrow, so it needn't be nearer the real one than the gap without."], "values": {"host_band_gap_eV": 1.48, "stable_charges": [0], "transition_levels": []}, "structure": {"cell": {"a": 9.079, "b": 4.47, "c": 9.881, "beta": 103.24}, "sites": [["Ag", "2e", 0.0786, 0.25, 0.0779], ["Ca", "2e", 0.6677, 0.25, 0.6609], ["Ac", "2e", 0.1873, 0.25, 0.7414], ["Te", "2e", 0.093, 0.25, 0.3696], ["Te", "2e", 0.5739, 0.25, 0.3353], ["Te", "2e", 0.7505, 0.25, 0.9899]], "relaxed_in": "r²SCAN+rVV10", "starting_structure": "a calculated one from the Alexandria database"}, "ground_state": {"method": "r²SCAN+rVV10", "program": "our DFT code", "energy_above_hull_meV_per_atom": 21, "magnetic_order": "none"}, "notes_on_the_results": {"notes": ["VASP then ran HSE06 on three of the defect's structures and on the perfect cell, with the atoms held. Those are the states that were stable in r²SCAN or might become so, with any other spin that lay lowest in PBEsol but that neither of the two could hold, and the hybrid hasn't tested any other charge. The valence-band top is the perfect cell's highest level, moved by r²SCAN's step from its k-point to the true top, and the gap of 1.5 eV is HSE06's by our DFT code. These values leave out spin–orbit coupling, which narrows the ground state's gap by 0.21 eV.", "The defect is neutral at every Fermi level, with no level found in the gap. No positive state was found to be stable in the gap (though the crossing (+1/0) lies only 0.15 eV inside the valence band). No negative state was found to be stable in the gap.", "Counting from the valence-band top, the study from r²SCAN+rVV10's energies, in the same gap, has no level in the gap.", "At a charge of 0, with five unpaired electrons and 98% of the atoms' spin on one Mn, it has 6 Te at 2.88 to 3.23 Å and 2 Ag at 3.87 Å, where Ca had 6 Te at 3.13 to 3.18 Å and 2 Ag at 3.77 Å.", "In HSE06 some of the charge is in a band at a charge of +3, so that state is left out."]}, "run_times": {"this_property": ["Our DFT code, r²SCAN single point, 2 runs (12 atoms): 26 s (30 k-points) and 66 s (100 k-points) on 4 vCPUs (Intel Xeon).", "Our DFT code, r²SCAN single point with band energies (12 atoms, 30 k-points, bands at 68 k-points): 12 s on 16 vCPUs (AMD EPYC).", "Our DFT code, r²SCAN single point with band energies, 3 runs (12 atoms): from 30 s (30 k-points, bands at 20 k-points) to 34 s (48 k-points, bands at 4 k-points) on 4 vCPUs (Intel Xeon), summing to 98 s.", "Our DFT code, HSE06 single point with band energies (12 atoms, 30 k-points, bands at 3 k-points): 2.8 min on 32 vCPUs (Intel Xeon).", "Our DFT code, r²SCAN DFPT Γ-point phonons, permittivity and Born charges with their ground state (12 atoms, 72 k-points, 192-point k-mesh for the field's response in a reduced basis): 14 min on 16 vCPUs (AMD EPYC).", "pydefect, finite-size charge corrections, 33 runs: 1 to 4 s each on 4 vCPUs, summing to 92 s.", "Its runs, timed or not, include those on the perfect crystal, and the semilocal search for the defect's structures."]}}